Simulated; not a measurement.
{"formula": "C6H16GaNO", "space_group": "P2_1", "property": "Bader charges", "method": {"name": "r²SCAN+rVV10, with Bader's analysis of the density", "program": "our DFT code", "known_error": "In our tests on over 100 crystals, our DFT code's and VASP's mean charges of an element differed by 0.01 e in the median, and by about 0.3 e at most, in perchlorates, where our DFT code's match a calculation with all the electrons."}, "notes": ["Sites are numbered by element in the order of the structure's list, and are given only where an element's atoms differ by 0.05 e or more.", "A Bader charge is not an oxidation state: in a salt it's usually smaller, and in an alloy it also counts how the atoms share the space.", "Our own script averages the atoms' charges, and gives any maximum of the density on a bond between two like atoms of a non-metal or metalloid to those atoms.", "The remaining notes are on the crystal's structure and ground state.", "In a crystal of molecules, the gap in r²SCAN+rVV10 was typically 35 to 45% narrower than by G₀W₀ in our tests."], "values": {"mean_charges_e": {"N": -1.19, "H": 0.04, "Ga": 1.51, "C": 0.04, "O": -1.23}, "charges_of_unlike_sites_e": {"H1": 0.02, "H2": 0.49, "H3": 0.07, "H4": 0.0, "H5": 0.0, "H6": 0.02, "H7": -0.01, "H8": -0.01, "H9": 0.04, "H10": -0.01, "H11": 0.01, "H12": -0.01, "H13": -0.01, "H14": 0.0, "H15": 0.01, "H16": 0.02, "C1": -0.45, "C2": 0.28, "C3": 0.56, "C4": -0.45, "C5": 0.01, "C6": 0.32}, "mean_basin_volumes_Å3": {"N": 10.5, "H": 6.8, "Ga": 11.9, "C": 10.0, "O": 14.9}}, "structure": {"cell": {"a": 7.408, "b": 7.026, "c": 8.328, "beta": 104.79}, "sites": [["N", "2a", 0.1485, 0.0024, 0.1827], ["H", "2a", 0.0312, 0.1636, 0.3438], ["H", "2a", 0.0408, 0.0314, 0.0776], ["H", "2a", 0.1717, 0.2976, 0.2398], ["H", "2a", 0.2026, 0.1055, 0.6659], ["H", "2a", 0.1985, 0.3538, 0.6347], ["H", "2a", 0.1793, 0.8722, 0.8886], ["H", "2a", 0.2589, 0.26, 0.8382], ["H", "2a", 0.2712, 0.7255, 0.5936], ["H", "2a", 0.2774, 0.1414, 0.4061], ["H", "2a", 0.2991, 0.5406, 0.9491], ["H", "2a", 0.348, 0.1323, 0.0785], ["H", "2a", 0.4256, 0.8021, 0.4772], ["H", "2a", 0.4163, 0.6102, 0.1533], ["H", "2a", 0.3615, 0.5606, 0.4742], ["H", "2a", 0.4242, 0.8547, 0.9368], ["H", "2a", 0.4381, 0.9586, 0.2307], ["Ga", "2a", 0.0966, 0.747, 0.2806], ["C", "2a", 0.1671, 0.2412, 0.7141], ["C", "2a", 0.1579, 0.1613, 0.2997], ["C", "2a", 0.2923, 0.6388, 0.0502], ["C", "2a", 0.3093, 0.706, 0.4762], ["C", "2a", 0.3035, 0.8421, 0.9892], ["C", "2a", 0.3208, 0.9915, 0.1242], ["O", "2a", 0.1266, 0.6026, 0.0987]], "relaxed_in": "r²SCAN+rVV10", "starting_structure": "a measured one from the Crystallography Open Database"}, "ground_state": {"method": "r²SCAN+rVV10", "program": "our DFT code", "energy_above_hull_meV_per_atom": 124, "magnetic_order": "none"}, "notes_on_the_results": {"notes": ["The remaining notes are on the crystal's structure and ground state.", "Its volume ends 7% smaller than in the measured structure from which it began. The calculation leaves out thermal and zero-point expansion."]}, "run_times": {"this_property": ["Our DFT code, r²SCAN+rVV10 single point with Bader charges (50 atoms, 96 k-points): 44 s on 16 vCPUs (Intel Xeon)."]}}